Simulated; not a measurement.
{"formula": "Sr2Pd4InGe3", "space_group": "P-4m2", "property": "orbital make-up of the electronic states", "method": {"name": "r²SCAN, with Löwdin's projections of the states", "program": "our DFT code", "known_error": "In our tests on 61 crystals, our DFT code and VASP agreed within 0.05 eV on a centre and 1 point on a share nine times in ten, but another choice of orbitals often changes a share by 10 to 60% of itself, and typically moves a centre by 0.1 eV, or by 0.3 for an early metal's d and 0.7 for a metal's p."}, "notes": ["Our DFT code projects the states on free atoms' orbitals, made orthogonal by Löwdin's method, and our own script averages over energy, so counts and shares are approximate.", "A shell's centre is the mean energy of the middle 80% of its filled states, over all its element's atoms, and its marks are the means around their 10% and 90% points. Its count includes its share of the bonds, so a formally empty shell has one too.", "Energies are from the Fermi level, and states are counted down to −12 eV, or −17 for In 5s, In 5p, Ge 4s and Ge 4p. A shell may have gaps between its marks, so its centre is a mean and needn't be a level. Weight in a distant band can pull a mark far out, and the centre too.", "Densities of states are of both spins, and are converged to about 5%, except beside narrow peaks and in dips. Those at the Fermi level are averaged over about 0.1 eV, so beside a steep edge they take in its tail.", "The rest of the states lies in shells that aren't named, such as most elements' outer s, or in no orbital, as between the atoms. Most metals' empty p shells aren't projected on, so their neighbours' counts and shares take in part of that weight.", "The empty d shell of Sr is projected on for the shares, and not for the counts.", "The d shell of Sr is wide enough to take in part of the neighbours' states, so its weight at the Fermi level can be too high.", "These states are calculated without spin–orbit coupling, which would split In 5p."], "structure": {"cell": {"a": 4.423, "c": 10.499}, "sites": [["Sr", "2g", 0, 0.5, 0.2432], ["Pd", "1a", 0, 0, 0], ["Pd", "1b", 0.5, 0.5, 0], ["Pd", "2g", 0, 0.5, 0.6439], ["In", "1c", 0.5, 0.5, 0.5], ["Ge", "1d", 0, 0, 0.5], ["Ge", "2g", 0, 0.5, 0.8825]], "relaxed_in": "r²SCAN", "starting_structure": "a calculated one from the Alexandria database"}, "values": {"filled_shells": {"Pd 4d": {"electrons_per_atom": 9.3, "centre_eV": -3.4, "lower_mark_eV": -4.7, "upper_mark_eV": -2.0}, "In 5s": {"electrons_per_atom": 1.3, "centre_eV": -5.62, "lower_mark_eV": -8.3, "upper_mark_eV": -1.3}, "In 5p": {"electrons_per_atom": 2.1, "centre_eV": -2.97, "lower_mark_eV": -8.0, "upper_mark_eV": -0.3}, "Ge 4s": {"electrons_per_atom": 1.5, "centre_eV": -8.7, "lower_mark_eV": -9.9, "upper_mark_eV": -2.7}, "Ge 4p": {"electrons_per_atom": 3.0, "centre_eV": -2.96, "lower_mark_eV": -5.2, "upper_mark_eV": -0.4}}, "states_at_the_fermi_level_per_eV_per_atom": 0.51, "mean_states_per_eV_per_atom_in_ranges_from_the_fermi_level": {"−1.5 to 0 eV": 0.47, "−0.3 to 0 eV": 0.54, "0 to 0.3 eV": 0.48, "0 to 1.5 eV": 0.41}, "shares_at_the_fermi_level_percent": {"Ge 4p": 36, "Pd 4d": 23, "Sr 4d": 19, "In 5p": 11, "Ge 4s": 3, "In 5s": 1, "the rest": 7}, "states_at_the_fermi_level_per_eV_per_atom_of_its_element": {"Sr 4d": 0.49, "Pd 4d": 0.29, "In 5s": 0.061, "In 5p": 0.56, "Ge 4s": 0.048, "Ge 4p": 0.61}}, "ground_state": {"method": "r²SCAN", "program": "our DFT code", "energy_above_hull_meV_per_atom": 24, "magnetic_order": "none"}, "notes_on_the_results": {"notes": ["Within 1.5 eV of the Fermi level the density of states, per eV and atom and averaged over about 0.1 eV, is highest (0.58) at −0.70 eV. Within 1.5 eV of the Fermi level it is lowest (0.34) at −1.30 eV."]}, "run_times": {"this_property": ["Our DFT code, r²SCAN single point with density of states, 2 runs (10 atoms, 256 k-points, 1,575-point k-mesh for the density of states): 33 to 54 s each on 16 vCPUs.", "Of these, the runs added for the analysis of the shells (methods run: r²SCAN) used 14 vCPU-minutes.", "Of these, the runs added for the analysis of the Fermi level (methods run: r²SCAN) used 8.8 vCPU-minutes.", "A calculation may also rest on runs that weren't added for it."]}}